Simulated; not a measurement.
{"material": "amorphous Si₉₀Ge₁₀ oxide", "family": "silicate glasses and oxynitrides", "design": {"base": "Si", "second": "Ge", "second_percent": 10, "third": null, "third_percent": 0, "fourth": null, "fourth_percent": 0, "nitrogen": 0}, "nominal_atomic_percent": {"Ge": 3.33, "O": 66.67, "Si": 30.0}, "method": "One cell of this glass, which learned potentials quenched from the melt and DFT then relaxed. One cell's values scatter about the glass's. Springs kept the hot anions from pairing. So fast a quench leaves more disorder than a real glass has, and the composition may really crystallise or unmix. VASP then calculated the cells in r²SCAN+rVV10 at one k-point, without spin. A cell counts as relaxed if no force is over 0.15 eV/Å. A learned potential proposes how the ions follow a strain or a field, and directions in which it slides are pinned. That can leave one cell's modulus a fifth too high. The moduli are Voigt's averages, an upper bound. Neighbours are counted within 1.32 times the cation's usual distance to its three nearest anions, and their means are over the cations. The mean bond length averages each kind of bond's median. The formation energy is from the elements' crystals and molecules, whose runs had their own cutoff and k-meshes, with no correction. The electrons' responses are plain r²SCAN's. The spectrum is of independent electrons on a finer mesh, with the empty bands raised by HSE06's shift. Tauc's line is fitted where α is 30,000 to 100,000 per cm, and no gap is given where it ends well below the cells' lowest transitions. The index is at 633 nm, from ε∞ in a finite field, with that spectrum's dispersion.", "check_against_measurements": {"summary": "Against measurements on dense films and bulk glasses of oxides and oxynitrides, this method's mean error, and its root-mean-square error in a change, were: density 1% low and 5% (45 cases); Young's modulus 18% low and 21% (29 cases); index 1% high and 3% (34 cases); dielectric constant κ 3% low and 37% (76 cases); Tauc gap 13% low and 23% (31 cases, and 1 with no value). Over amorphous materials of all sorts, they were 1% high and 2% for 50 bond lengths, and 1% high and 13% for 53 coordination numbers. No formation energy or thermal conductivity was compared.", "properties": {"density": {"bar": "met", "least_change_taken_as_resolved": "12%"}, "Young's modulus": {"bar": "missed, with an error in a change of 21% (23% among films), against a bar of 11% and 64% for predicting no change", "least_change_taken_as_resolved": "26%"}, "refractive index": {"bar": "missed, with an error in a change of 4.1% among films, against a bar of 3.5% and 19% for predicting no change", "least_change_taken_as_resolved": "7%"}, "dielectric constant κ": {"bar": "missed, with an error in a change of 37% (45% among films), against a bar of 15% and 90% for predicting no change", "least_change_taken_as_resolved": "57%"}, "Tauc gap": {"bar": "missed, with an error in a change of 23%, against a bar of 9% and 39% for predicting no change", "least_change_taken_as_resolved": "26%"}, "mean bond length": {"bar": "missed, with an error in a change of 2.7% among films, against a bar of 2% and 22% for predicting no change", "least_change_taken_as_resolved": "4%"}, "mean coordination number": {"bar": "missed, with an error in a change of 13% (15% among films), against a bar of 10% and 69% for predicting no change", "least_change_taken_as_resolved": "17%"}}}, "atoms_in_the_cell": {"Ge": 3, "O": 66, "Si": 30}, "density_g_per_cm3": 2.269, "youngs_modulus_gpa": 64.027, "mean_coordination": 4.0, "mean_bond_length_angstrom": 1.634, "formation_energy_ev_per_atom": -2.848, "static_dielectric_constant": 3.754, "refractive_index": 1.456, "tauc_gap_ev": 6.919, "bulk_modulus_gpa": 38.772, "shear_modulus_gpa": 26.138, "electronic_dielectric_constant": 2.097, "hse06_gap_between_levels_at_gamma_ev": 6.916, "failures": [], "structure_from_the_learned_potential": {"cubic_cell_side_angstrom": 11.6, "positions_angstrom": {"Ge": [[5.05, 2.923, 5.095], [9.95, 3.346, 6.866], [2.467, 5.493, 10.213]], "O": [[0.26, 6.692, 1.543], [9.263, 4.451, 3.556], [0.22, 1.163, 9.471], [11.392, 3.145, 7.805], [6.86, 8.963, 9.684], [7.939, 9.488, 6.126], [0.765, 8.041, 3.705], [8.731, 8.938, 3.672], [5.279, 6.836, 4.245], [8.086, 10.907, 10.928], [5.635, 1.597, 4.106], [2.22, 5.038, 1.739], [3.471, 11.451, 5.767], [0.717, 5.602, 10.057], [10.902, 7.142, 8.377], [1.674, 2.158, 11.489], [8.134, 2.19, 4.305], [7.956, 6.907, 8.328], [2.125, 2.875, 9.039], [3.511, 2.493, 5.786], [0.74, 11.471, 0.105], [2.737, 6.569, 4.782], [7.687, 10.985, 8.26], [3.821, 8.855, 5.497], [3.215, 4.136, 11.019], [4.506, 6.715, 6.761], [9.712, 5.086, 9.379], [2.696, 7.637, 2.064], [10.503, 9.869, 10.965], [0.491, 6.732, 6.062], [3.308, 5.349, 8.683], [4.161, 1.049, 7.932], [6.891, 5.082, 2.779], [9.327, 5.005, 6.853], [8.569, 2.404, 7.415], [3.067, 6.674, 11.355], [8.865, 6.213, 1.51], [7.101, 0.375, 5.889], [3.112, 10.104, 7.901], [8.753, 3.639, 1.184], [10.629, 1.962, 0.114], [5.664, 11.352, 9.846], [10.479, 2.873, 5.289], [4.14, 1.75, 10.427], [1.601, 1.246, 7.123], [5.542, 10.144, 6.955], [9.426, 10.759, 1.682], [10.197, 7.021, 10.94], [0.602, 5.385, 3.77], [7.487, 11.407, 3.305], [0.773, 9.186, 1.121], [10.298, 8.548, 6.071], [6.334, 2.068, 8.839], [7.29, 4.426, 8.455], [4.762, 4.291, 4.081], [0.862, 8.961, 7.503], [6.182, 3.227, 6.397], [1.41, 9.496, 10.051], [2.919, 7.765, 8.751], [11.357, 4.107, 1.47], [7.507, 6.675, 10.86], [4.668, 5.886, 1.865], [10.241, 2.128, 2.742], [8.546, 8.622, 0.593], [5.411, 6.889, 9.203], [9.749, 10.849, 4.562]], "Si": [[7.066, 2.987, 7.737], [8.862, 10.529, 3.177], [3.987, 10.108, 6.515], [2.829, 2.681, 10.5], [6.912, 7.367, 9.511], [8.563, 5.4, 8.251], [5.416, 5.528, 3.257], [5.076, 1.143, 9.254], [7.077, 10.562, 9.702], [9.251, 9.377, 5.194], [1.102, 7.971, 2.1], [2.045, 9.113, 8.599], [9.146, 10.068, 0.228], [9.539, 2.898, 3.99], [10.853, 6.205, 9.707], [0.483, 9.941, 11.321], [3.161, 1.175, 6.66], [4.101, 7.264, 5.289], [7.067, 10.652, 6.802], [0.665, 5.233, 2.143], [4.086, 6.714, 8.308], [1.138, 6.692, 4.59], [10.236, 2.942, 1.331], [7.101, 0.96, 4.381], [8.39, 4.866, 2.241], [11.405, 7.843, 7.013], [3.208, 6.273, 1.332], [8.797, 7.092, 0.17], [0.898, 2.094, 8.316], [0.372, 1.295, 11.092]]}}, "structure_relaxed_by_dft": {"cubic_cell_side_angstrom": 11.57, "positions_angstrom": {"Ge": [[5.022, 2.933, 5.075], [9.927, 3.342, 6.856], [2.467, 5.469, 10.176]], "O": [[0.256, 6.664, 1.539], [9.26, 4.442, 3.558], [0.225, 1.15, 9.446], [11.363, 3.16, 7.807], [6.858, 8.945, 9.658], [7.926, 9.472, 6.106], [0.75, 8.001, 3.709], [8.714, 8.919, 3.649], [5.275, 6.847, 4.217], [8.062, 10.9, 10.906], [5.614, 1.619, 4.072], [2.221, 5.022, 1.726], [3.465, 11.425, 5.747], [0.715, 5.563, 10.031], [10.874, 7.127, 8.364], [1.649, 2.174, 11.472], [8.117, 2.196, 4.305], [7.94, 6.903, 8.304], [2.121, 2.875, 9.027], [3.486, 2.504, 5.773], [0.749, 11.437, 0.109], [2.733, 6.536, 4.766], [7.674, 10.972, 8.236], [3.796, 8.828, 5.488], [3.23, 4.129, 11.0], [4.514, 6.687, 6.732], [9.679, 5.064, 9.355], [2.685, 7.62, 2.059], [10.474, 9.856, 10.915], [0.491, 6.686, 6.061], [3.309, 5.31, 8.645], [4.138, 1.046, 7.913], [6.88, 5.065, 2.791], [9.302, 5.002, 6.824], [8.542, 2.398, 7.394], [3.051, 6.668, 11.31], [8.852, 6.203, 1.523], [7.053, 0.384, 5.87], [3.111, 10.079, 7.894], [8.72, 3.624, 1.193], [10.578, 1.935, 0.107], [5.64, 11.312, 9.816], [10.474, 2.854, 5.288], [4.119, 1.729, 10.417], [1.584, 1.243, 7.103], [5.53, 10.106, 6.945], [9.425, 10.75, 1.675], [10.176, 7.0, 10.919], [0.595, 5.34, 3.761], [7.471, 11.39, 3.29], [0.745, 9.156, 1.124], [10.275, 8.514, 6.048], [6.311, 2.058, 8.817], [7.26, 4.424, 8.43], [4.731, 4.311, 4.073], [0.864, 8.938, 7.473], [6.157, 3.23, 6.377], [1.408, 9.452, 10.027], [2.902, 7.721, 8.708], [11.327, 4.082, 1.446], [7.49, 6.654, 10.841], [4.67, 5.88, 1.84], [10.222, 2.113, 2.739], [8.531, 8.612, 0.596], [5.397, 6.87, 9.184], [9.735, 10.83, 4.552]], "Si": [[7.039, 2.981, 7.718], [8.848, 10.515, 3.165], [3.975, 10.083, 6.5], [2.823, 2.676, 10.491], [6.897, 7.35, 9.491], [8.536, 5.393, 8.223], [5.405, 5.531, 3.24], [5.052, 1.137, 9.236], [7.062, 10.542, 9.677], [9.236, 9.351, 5.174], [1.089, 7.947, 2.103], [2.042, 9.08, 8.574], [9.126, 10.058, 0.225], [9.53, 2.886, 3.99], [10.825, 6.179, 9.684], [0.482, 9.911, 11.29], [3.143, 1.18, 6.639], [4.094, 7.242, 5.267], [7.048, 10.63, 6.782], [0.664, 5.201, 2.132], [4.084, 6.679, 8.276], [1.13, 6.644, 4.585], [10.201, 2.92, 1.322], [7.073, 0.974, 4.362], [8.375, 4.854, 2.25], [11.378, 7.813, 6.995], [3.204, 6.263, 1.317], [8.779, 7.078, 0.18], [0.896, 2.097, 8.299], [0.365, 1.288, 11.065]]}}, "run_times": ["melt and quench on the learned potential PET-MAD-S 1.6, 6 runs (99 to 102 atoms): 3,213 to 9,575 s each on 4 vCPUs (AMD EPYC, Intel Xeon).", "r²SCAN+rVV10 relaxation in VASP, 6 runs (99 to 102 atoms): 372 to 857 s each on 16 vCPUs (AMD EPYC, Intel Xeon).", "r²SCAN response to a field in VASP, 4 runs (99 to 102 atoms): 857 to 1,928 s each on 16 vCPUs (AMD EPYC, Intel Xeon).", "r²SCAN response to a field in VASP (again, by damped steps, as the Born charges had missed their sum rule), 3 runs (99 to 102 atoms): 2,277 to 3,435 s each on 16 vCPUs (AMD EPYC).", "r²SCAN+rVV10 force constants in VASP, 4 runs (99 to 102 atoms): 1,037 to 1,631 s each on 16 vCPUs (AMD EPYC, Intel Xeon).", "r²SCAN+rVV10 elastic constants in VASP, 6 runs (99 to 102 atoms): 1,456 to 2,350 s each on 16 vCPUs (AMD EPYC, Intel Xeon).", "HSE06 levels in VASP, 4 runs (99 to 102 atoms): 140 to 184 s each on 16 vCPUs (AMD EPYC, Intel Xeon).", "r²SCAN optical spectrum in VASP, 4 runs (99 to 102 atoms): 496 to 664 s each on 16 vCPUs (AMD EPYC, Intel Xeon)."]}